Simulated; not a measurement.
{"formula": "RhPb2", "space_group": "I4/mcm", "property": "electric field gradients and quadrupole couplings", "method": {"name": "r²SCAN", "program": "dft", "known_error": "In our tests on 74 crystals, 83 quadrupole couplings of various elements lay typically 10% from the measured ones, and within 25% four times in five, though small ones can be far off."}, "notes": ["The gradients are for atoms at rest. Vzz is the tensor's principal value of largest size.", "Spin–orbit coupling is left out, which can move the gradients at and beside Pb. In our tests it moved some heavy elements' by next to nothing, and Bi's in Bi₂Se₃ by over half.", "We haven't compared a gradient at Pb with measurement, so the known error doesn't cover it."], "caution": "Some of these results are doubtful; see the notes after them.", "values": {"sites": {"Rh": {"Vzz_1e21_V_per_m2": -2.15, "asymmetry": 0.0}, "Pb": {"Vzz_1e21_V_per_m2": -22.5, "asymmetry": 0.38, "Vzz_axis": "at right angles to c"}}}, "structure": {"cell": {"a": 6.722, "c": 5.886}, "sites": [["Rh", "4a", 0, 0, 0.25], ["Pb", "8h", 0.1657, 0.6657, 0]], "relaxed_in": "r²SCAN", "starting_structure": "a measured one from the Crystallography Open Database"}, "ground_state": {"method": "r²SCAN", "program": "dft", "energy_above_hull_meV_per_atom": 13, "magnetic_order": "none"}, "notes_on_the_results": {"notes": ["By Löwdin's projections, Pb's p orbital along the axis of Vzz holds 0.85 electrons, and the two across it 0.74 each on average. These counts move charge from anions to cations, so they compare only between sites with like neighbours, and to about 0.03 electron. In our tests an imbalance of under 0.2 electron followed the gradient poorly.", "At Rh, a coarser mesh of k-points may change the gradient by up to a quarter, or by 0.04 × 10²¹ V/m² where it is small."]}, "run_times": {"this_property": ["r²SCAN single point with electric field gradients (6 atoms, 2,916 k-points): 9 s on 16 vCPUs (AMD EPYC).", "r²SCAN single point with electric field gradients (6 atoms, 1,372 k-points): 19 s on 4 vCPUs (AMD EPYC).", "r²SCAN single point (6 atoms, 9×9×9 k-mesh): 13 s on 4 vCPUs (AMD EPYC).", "Together these used 4.5 vCPU-minutes."]}}